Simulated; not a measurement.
{"formula": "Hf3Co4Si4", "space_group": "Immm", "property": "electric field gradients and quadrupole couplings", "method": {"name": "r²SCAN", "program": "dft", "known_error": "In our tests on 74 crystals, none a known magnet or with a U, 83 quadrupole couplings lay typically 10% from the measured ones, but small ones can be far off, and in four salts with nearly degenerate d orbitals Fe's Mössbauer splittings were mostly 1.6 to 3 times too large."}, "notes": ["The gradients are for atoms at rest. Vzz is the tensor's principal value of largest size. A coupling is the size of eQVzz/h, for the isotope's tabulated quadrupole moment Q (Stone, IAEA, INDC(NDS)-0833, 2021). A site's number counts its element's sites in the structure's order.", "Spin–orbit coupling is left out, which can move the gradients at and beside Hf. In our tests it moved some heavy elements' by next to nothing, and Bi's in Bi₂Se₃ by over half.", "The gradients are those of the magnetic state, whose order, uneven filling of the orbitals or slight distortion can give a site a gradient or an asymmetry that the structure's symmetry forbids. Where it makes a site's atoms differ, the largest is given. An NQR line leaves out the hyperfine field of that order, which would split it.", "The remaining notes are on the crystal's structure and ground state.", "r²SCAN puts the magnetic metals Cr, Fe and Co too low in energy beside many of their compounds, so one that has been made can seem unstable, most of all where that element is among its competing phases.", "r²SCAN can give a metal moments that are too large, or that the real one lacks, and can choose the wrong order."], "caution": "Some of these results are doubtful; see the notes after them.", "structure": {"cell": {"a": 3.767, "b": 6.388, "c": 12.539}, "sites": [["Hf", "2a", 0, 0, 0], ["Hf", "4j", 0.5, 0, 0.3721], ["Co", "8l", 0, 0.3019, 0.3241], ["Si", "4h", 0, 0.1955, 0.5], ["Si", "4i", 0, 0, 0.2167]], "relaxed_in": "r²SCAN", "starting_structure": "a calculated one from the Alexandria database"}, "values": {"sites": {"Hf1": {"Vzz_1e21_V_per_m2": -7.09, "asymmetry": 0.13, "isotope": "177Hf", "quadrupole_coupling_size_MHz": 578, "highest_NQR_line_MHz": 124}, "Hf2": {"Vzz_1e21_V_per_m2": -7.57, "asymmetry": 0.93, "isotope": "177Hf", "quadrupole_coupling_size_MHz": 617, "highest_NQR_line_MHz": 120}, "Co": {"Vzz_1e21_V_per_m2": -4.43, "asymmetry": 0.43, "Vzz_axis": "at 51° to its shortest bond (to Si)", "isotope": "59Co", "quadrupole_coupling_size_MHz": 45.0, "highest_NQR_line_MHz": 9.46}, "Si1": {"Vzz_1e21_V_per_m2": 2.54, "asymmetry": 0.64}, "Si2": {"Vzz_1e21_V_per_m2": -2.19, "asymmetry": 0.16}}}, "ground_state": {"method": "r²SCAN", "program": "dft", "energy_above_hull_meV_per_atom": 14, "magnetic_order": "ferromagnetic"}, "notes_on_the_results": {"notes": ["By Löwdin's projections, Co's d orbitals hold 7.95 electrons, and dxy + dx²−y² − (dxz + dyz)/2 − dz² is −0.04, with z along the axis of Vzz. These counts move charge from anions to cations, so they compare only between sites with like neighbours, and to about 0.03 electron. A positive imbalance makes Vzz more positive, but uneven p orbitals, which aren't counted, often outweigh it.", "At Hf1, Hf2, Si1 and Si2, a coarser mesh of k-points may change the gradient by up to a quarter, or by 0.04 × 10²¹ V/m² where it is small.", "Where the asymmetry is near 1, Vzz's sign and axis say little."]}, "run_times": {"this_property": ["r²SCAN single point with electric field gradients, 2 runs (11 atoms, spin-polarised): 42 s (648 k-points) and 60 s (1,280 k-points) on 16 vCPUs (AMD EPYC).", "r²SCAN single point (11 atoms, 768 k-points, spin-polarised): 66 s on 16 vCPUs (AMD EPYC).", "Together these used 45 vCPU-minutes."]}}